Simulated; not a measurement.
{"formula": "BaAu3In2", "space_group": "Cmcm", "property": "relaxed structure and formation energy", "method": {"name": "r²SCAN", "program": "dft", "known_error": "On alloys and other crystals with few anions or none in our tests, it missed measured formation enthalpies by 0.05 eV per atom and volumes by 1.5% on average. Its competing phases and elements may have used any of our builds. Put on one zero, their energies agreed within 0.13 meV per atom in nine of ten, but about one magnetic run in fifty ended in another state."}, "notes": ["The values with spin–orbit coupling rest on a further run, with no atom moved. All the others leave it out.", "The hull is built from a list of measured and predicted phases of these elements, in the same method. Most of those were relaxed by a learned potential and then loosely by DFT, which in a few left the potential's cell as it was.", "In our tests the cohesive energies of 22 transition metals missed by 0.4 eV per atom on average, and a compound carries its elements' errors in proportion.", "The states at the Fermi level are averaged over about 0.1 eV.", "A label such as Au1 counts that element's sites, in the structure's order.", "The formation energy is relative to bcc Ba, fcc Au and tetragonal In.", "Our list of phases has no other structure of this formula, so none was compared."], "structure": {"cell": {"a": 11.26, "b": 8.628, "c": 6.228}, "sites": [["Ba", "4c", 0, 0.1776, 0.25], ["Au", "4c", 0, 0.5771, 0.25], ["Au", "8g", 0.171, 0.8012, 0.25], ["In", "8e", 0.2986, 0, 0]], "relaxed_in": "r²SCAN", "before_relaxation": {"source": "a calculated one from the Alexandria database", "space_group": "Cmcm", "cell": {"a": 11.216, "b": 8.79, "c": 6.317}, "sites": [["Ba", "4c", 0, 0.1758, 0.25], ["Au", "4c", 0, 0.5688, 0.25], ["Au", "8g", 0.1626, 0.805, 0.25], ["In", "8e", 0.2954, 0, 0]]}}, "values": {"formation_energy_eV_per_atom": -0.571, "energy_above_hull_meV_per_atom": 29, "cohesive_energy_eV_per_atom": 3.42, "band_gap_eV": 0.0, "states_at_fermi_level_per_eV_per_atom": 0.48, "unenhanced_sommerfeld_coefficient_mJ_per_K2_per_mol_of_atoms": 1.14, "density_g_per_cm3": 10.51, "volume_Å3_per_atom": 25.21, "magnetic_order": "none", "formation_energy_with_spin_orbit_eV_per_atom": -0.577, "band_gap_with_spin_orbit_eV": 0.0, "states_at_fermi_level_with_spin_orbit_per_eV_per_atom": 0.52, "dimensions_of_bonding": 3, "is_polar": false, "nearest_neighbours_Å": {"Au–Au": 2.73, "Au–In": 2.73, "Ba–Au": 3.45}, "neighbours": {"Ba": "11 Au at 3.45 to 3.86 Å, 8 In (4 at 3.91 and 4 at 4.01 Å) and 2 Ba at 4.37 Å", "Au1": "4 Au (2 at 2.73 and 2 at 3.39 Å), 4 In at 2.83 Å and 3 Ba (1 at 3.45 and 2 at 3.77 Å)", "Au2": "4 In (2 at 2.73 and 2 at 3.05 Å), 1 Au at 2.73 Å and 4 Ba (2 at 3.67, 1 at 3.77 and 1 at 3.86 Å) [3 more Au at 3.69 to 3.85 Å]", "In": "6 Au (2 at 2.73, 2 at 2.83 and 2 at 3.05 Å), 2 In at 3.11 Å and 4 Ba (2 at 3.91 and 2 at 4.01 Å)"}, "lowest_mixture_of_other_formulas": [{"formula": "BaAu3In3", "space_group": "Pmmn", "share_of_atoms": 0.667, "formation_energy_eV_per_atom": -0.584, "structure_is_by_analogy": true}, {"formula": "BaAu5In2", "space_group": "Pnma", "share_of_atoms": 0.191, "formation_energy_eV_per_atom": -0.493, "structure_is_by_analogy": true}, {"formula": "BaAu2", "space_group": "P6/mmm", "share_of_atoms": 0.143, "formation_energy_eV_per_atom": -0.816, "structure_is_from": "the Materials Project"}], "energy_above_that_mixture_meV_per_atom": 29}, "notes_on_the_results": {"notes": ["DFT reaches this structure both by itself and after a learned potential has taken the relaxation's first steps. No distortion of lower symmetry was looked for, except any that an order of spins or orbitals brings, so the crystal may be unstable against one.", "The relaxed crystal is itself among the listed phases, one from Alexandria.", "No lower state came from starting with parallel spins."]}, "run_times": {"relaxation_and_ground_state": ["The learned potential PET-MAD, first guess at the structure, which DFT may not use (12 atoms): 11 s on 4 vCPUs (AMD EPYC).", "r²SCAN single point, 5 runs (12 atoms): from 16 s (120 k-points, light settings) to 27 s (120 k-points, spin-polarised, light settings) on 4 vCPUs (AMD EPYC), summing to 1.8 min.", "r²SCAN single point (12 atoms, 288 k-points): 11 s on 16 vCPUs (AMD EPYC).", "r²SCAN relaxation (12 atoms, 144 k-points, 6 steps): 19 s on 16 vCPUs (AMD EPYC).", "r²SCAN relaxation (12 atoms, 54 k-points, 5 steps): 25 s on 4 vCPUs (AMD EPYC).", "r²SCAN single point with band energies (12 atoms, 160 k-points, bands at 144 k-points): 16 s on 16 vCPUs (AMD EPYC).", "r²SCAN single point with density of states (12 atoms, 64 k-points, 512-point k-mesh for the density of states): 15 s on 16 vCPUs (AMD EPYC).", "r²SCAN+SOC single point with density of states (12 atoms, 64 k-points, 512-point k-mesh for the density of states): 42 s on 16 vCPUs (AMD EPYC).", "Together these used 37 vCPU-minutes."]}}